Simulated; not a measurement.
{"series": "Y in place of the oxide's cation, in a stack of monoclinic HfO₂(010) between Mo(110) electrodes with 5.6 more O per nm², by its depth", "what_changes": "its depth", "about": "These values are gathered from the members' own records, and the series may have further members that aren't given here. A pair of members is compared in the methods that have both. The methods disagree on it if two put it in opposite orders, each by more than any stated margin, and it's otherwise too close to tell if one is within that margin. Signs are counted likewise. A percentage is null where the mean size is within the margin. Agreement between methods doesn't show that they're right.", "quantities": [{"quantity": "the formation energy at the electrode's Fermi level, with atoms from their elements, in eV", "methods_and_checks": ["Plane-wave PAW DFT, with waves that fade out about a cutoff of 510 eV and end at 561, a shifted 2×2×1 k-mesh and 0.2 eV of Gaussian smearing, extrapolated to none. The meta-GGA r²SCAN relaxed all the atoms, and so did the screened hybrid HSE06 for a defect that was put over 3.5 Å into the oxide. The other values, with the meta-GGA LAK's and the GGA PBEsol's, are single points on r²SCAN's structures. Each functional's last run had a search for lower electronic states, and a free spin unless a note says otherwise. A hybrid gives the oxide the widest gap of these, and is the least suited to the metal. Against 10 measured barriers for electrons, in stacks with stoichiometric interfaces, HSE06 was 1.34 eV off on average (42% of their size), mostly too low. That failed our check, as it did no better between like cases than predicting no change. Against 8 measured barriers for electrons, in stacks with oxidised interfaces, HSE06 was 0.80 eV off on average (25% of their size), mostly too low. That failed our check, as it did no better between like cases than predicting no change. A defect's shift of the barrier had the measured sign in 9 of 9 cases in HSE06, as a median over sites, though 7 of those medians were under 0.1 eV. No formation energy or size of a shift was checked. The cell is neutral, so any charge on the defect comes from the electrodes, whose Fermi level sets it. Every value is for this cell's 9.4 × 10¹³ defects per cm², with no correction to a lone defect. Inside the oxide that density favours smaller charges, lowers a positive defect's levels and raises a negative one's. No value has vibrations or temperature."], "members": [{"member": "3.0 Å from the electrode's outer plane at interface 1, in the monoclinic HfO₂, where Hf91 had seven O", "note": "In r²SCAN O79 has left its site, 1.9 Å from the electrode's outer plane at interface 1, for a place 1.7 Å away and 1.3 Å from the electrode's outer plane at interface 1. So the values are of the defect together with that rearrangement. The barrier's shift is this form's, and not the defect's in general. In r²SCAN another form, in which no atom has left its site, is 0.18 eV higher, and at this cell's density shifts it by +0.19 eV instead of +0.05.", "HSE06": -0.18, "LAK": 0.03, "r²SCAN": -0.13, "PBEsol": -0.2}, {"member": "10.5 Å from the electrode's outer plane at interface 2, in the monoclinic HfO₂, where Hf161 had seven O", "note": "Its charge state is −1 in HSE06, LAK and r²SCAN.", "HSE06": -0.31, "LAK": -0.03, "r²SCAN": -0.29}], "agreement": {"margin": 0.05, "all methods": {"on_each_member's_sign": {"agree": 0, "disagree": 0, "too_close_to_tell": 2}, "on_each_pair's_order": {"agree": 1, "disagree": 0}}, "LAK against HSE06": {"on_each_member's_sign": {"agree": 0, "disagree": 0, "too_close_to_tell": 2}, "on_each_pair's_order": {"agree": 1, "disagree": 0}, "mean_difference": 0.245, "mean_absolute_difference_as_percent_of_the_mean_size": 100.0, "mean_absolute_difference_in_changes_between_members_as_percent_of_their_mean_size": 53.8}, "r²SCAN against HSE06": {"on_each_member's_sign": {"agree": 2, "disagree": 0}, "on_each_pair's_order": {"agree": 1, "disagree": 0}, "mean_difference": 0.035, "mean_absolute_difference_as_percent_of_the_mean_size": 14.3, "mean_absolute_difference_in_changes_between_members_as_percent_of_their_mean_size": 23.1}}}]}